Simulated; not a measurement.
{"formula": "C12H18BaN8O10", "space_group": "C2", "property": "band gap", "method": {"name": "HSE06, without phonons or spin–orbit coupling, but for the values that name the coupling", "program": "dft"}, "notes": ["HSE06's band edges were sought on its k-mesh, at points where the ground state's bands lie at or near their edges, and where its own levels pointed to a narrower gap. So a place that symmetry doesn't fix is usually taken from those bands, and is only rough.", "Coordinates of k are in the reciprocal axes of the conventional cell."], "structure": {"cell": {"a": 24.65, "b": 4.641, "c": 8.18, "beta": 103.92}, "sites": [["Ba", "2a", 0, 0.0157, 0], ["C", "4c", 0.0459, 0.4013, 0.3202], ["C", "4c", 0.0859, 0.5329, 0.4742], ["C", "4c", 0.1433, 0.579, 0.4379], ["C", "4c", 0.1857, 0.6966, 0.5834], ["C", "4c", 0.2228, 0.9868, 0.7855], ["C", "4c", 0.2387, 0.5977, 0.6521], ["O", "4c", 0.0213, 0.1706, 0.3399], ["O", "4c", 0.0408, 0.5307, 0.1826], ["O", "4c", 0.0831, 0.7609, 0.8668], ["O", "4c", 0.1218, 0.0471, 0.0711], ["O", "4c", 0.1677, 0.6765, 1.0123], ["N", "4c", 0.0897, 0.346, 0.6246], ["N", "4c", 0.1251, 0.8257, 0.9845], ["N", "4c", 0.1764, 0.9416, 0.668], ["N", "4c", 0.2386, 0.2845, 0.2203], ["H", "4c", 0.052, 0.243, 0.6153], ["H", "4c", 0.0683, 0.7403, 0.4991], ["H", "4c", 0.0971, 0.4721, 0.7322], ["H", "4c", 0.1215, 0.1871, 0.6368], ["H", "4c", 0.137, 0.7236, 0.3293], ["H", "4c", 0.1584, 0.3741, 0.3996], ["H", "4c", 0.199, 0.273, 0.1467], ["H", "4c", 0.2302, 0.161, 0.875], ["H", "4c", 0.2385, 0.9171, 0.3795]], "relaxed_in": "r²SCAN+rVV10", "starting_structure": "a measured one from the Crystallography Open Database"}, "values": {"band_gap_eV": 4.2, "gap_type": "direct", "valence_top_at": "near k = (0.11, 0.48, 0)", "conduction_bottom_at": "near k = (0.11, 0.48, 0)", "least_direct_gap_eV": 4.2, "band_gap_with_spin_orbit_eV": 4.19}, "ground_state": {"method": "r²SCAN+rVV10", "program": "dft", "energy_above_hull_meV_per_atom": 292, "band_gap_eV": 3.23, "magnetic_order": "none"}, "notes_on_the_results": {"notes": ["The conduction bands are as low at the zone-boundary point k = (0.5, 0.5, 0), to within 0.01 eV.", "The gap with spin–orbit coupling is HSE06's, less the 0.01 eV that the coupling takes from the gap in r²SCAN on this structure."], "on_the_method": {"known_error": "In our tests on crystals other than halides to which it gave 4 to 6 eV, HSE06 missed 14 measured band gaps by 0.4 eV on average, nearly always too narrow, and 28 edges of absorption by as much, either way."}}, "run_times": {"this_property": ["HSE06 single point with band energies (49 atoms, 15 k-points, bands at 6 k-points): 52 s on 16 vCPUs (AMD EPYC).", "r²SCAN single point, 2 runs (49 atoms): 12 s (25 k-points) and 19 s (96 k-points) on 16 vCPUs (AMD EPYC).", "r²SCAN single point with band energies, 2 runs (49 atoms, 25 k-points): 17 s (bands at 18 k-points) and 34 s (bands at 75 k-points) on 16 vCPUs (AMD EPYC).", "r²SCAN+SOC single point with band energies (49 atoms, 25 k-points, with a search for the band edges over many further k-points): 1.9 min on 16 vCPUs (AMD EPYC).", "Together these used 66 vCPU-minutes.", "Of these, the runs added for a study of the band edges with spin–orbit coupling (methods run: r²SCAN, r²SCAN+SOC) used 52 vCPU-minutes.", "A calculation may also rest on runs that weren't added for it."]}}